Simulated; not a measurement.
{"formula": "Ir2Ge3", "space_group": "R-3c", "property": "electric field gradients and quadrupole couplings", "method": {"name": "r²SCAN", "program": "dft", "known_error": "These runs use's own PAW data, which differ from the ground state's."}, "notes": ["The gradients are for atoms at rest. Vzz is the tensor's principal value of largest size. A coupling is the size of eQVzz/h, for the isotope's tabulated quadrupole moment Q (Stone, IAEA, INDC(NDS)-0833, 2021).", "Spin–orbit coupling is left out, which can move the gradients at and beside Ir. In our tests it moved some heavy elements' by next to nothing, and Bi's in Bi₂Se₃ by over half."], "caution": "Some of these results are doubtful; see the notes after them.", "structure": {"cell": {"a": 6.153, "c": 16.484}, "sites": [["Ir", "12c", 0, 0, 0.1656], ["Ge", "18e", 0.3486, 0, 0.25]], "relaxed_in": "r²SCAN", "starting_structure": "a calculated one from the Alexandria database"}, "values": {"sites": {"Ir": {"Vzz_1e21_V_per_m2": -24.1, "asymmetry": 0.0, "Vzz_axis": "along c", "isotope": "191Ir", "quadrupole_coupling_size_MHz": 476, "highest_NQR_line_MHz": 238}, "Ge": {"Vzz_1e21_V_per_m2": 21.2, "asymmetry": 0.48, "isotope": "73Ge", "quadrupole_coupling_size_MHz": 100, "highest_NQR_line_MHz": 16.4}}}, "ground_state": {"method": "r²SCAN", "program": "dft", "energy_above_hull_meV_per_atom": 79, "magnetic_order": "none"}, "notes_on_the_results": {"notes": ["By Löwdin's projections in the DFT code, Ir's d orbitals hold 8.04 electrons, and dxy + dx²−y² − (dxz + dyz)/2 − dz² is +0.04, with z along the axis of Vzz. These counts move charge from anions to cations, so they compare only between sites with like neighbours, and to about 0.03 electron. A positive imbalance makes Vzz more positive, but uneven p orbitals, which aren't counted, often outweigh it.", "The gradient at Ir is less sure than the known error says.", "At Ge, a coarser mesh of k-points may change the gradient by up to a quarter, or by 0.04 × 10²¹ V/m² where it is small."]}, "run_times": {"this_property": ["r²SCAN single point with electric field gradients (10 atoms, 2,646 k-points): 2.8 min on 4 vCPUs (Intel Xeon).", "r²SCAN single point with electric field gradients on a coarser k-mesh as a check (10 atoms, 11×11×11 k-mesh): 1.8 min on 4 vCPUs (Intel Xeon).", "r²SCAN single point (10 atoms, 8×8×8 k-mesh): 17 s on 4 vCPUs (AMD EPYC).", "Together these used 20 vCPU-minutes."]}}